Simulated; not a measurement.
{"formula": "Y2Pt4AgAl3", "space_group": "P-4m2", "property": "orbital make-up of the electronic states", "method": {"name": "r²SCAN, with Löwdin's projections of the states", "program": "our DFT code", "known_error": "In our tests on 61 crystals, our DFT code and VASP agreed within 0.05 eV on a centre and 1 point on a share nine times in ten, but another choice of orbitals often changes a share by 10 to 60% of itself, and typically moves a centre by 0.1 eV, or by 0.3 for an early metal's d and 0.7 for a metal's p."}, "notes": ["Our DFT code projects the states on free atoms' orbitals, made orthogonal by Löwdin's method, and our own script averages over energy, so counts and shares are approximate.", "A shell's centre is the mean energy of the middle 80% of its filled states, over all its element's atoms, and its marks are the means around their 10% and 90% points. Its count includes its share of the bonds, so a formally empty shell has one too.", "Energies are from the Fermi level, and states are counted down to −12 eV, or −17 for Y 4d and Al 3p. A shell may have gaps between its marks, so its centre is a mean and needn't be a level. Weight in a distant band can pull a mark far out, and the centre too.", "Densities of states are of both spins, and are converged to about 5%, except beside narrow peaks and in dips. Those at the Fermi level are averaged over about 0.1 eV, so beside a steep edge they take in its tail.", "The rest of the states lies in shells that aren't named, such as most elements' outer s, or in no orbital, as between the atoms. Most metals' empty p shells aren't projected on, so their neighbours' counts and shares take in part of that weight.", "The d shell of Y is wide enough to take in part of the neighbours' states, so its weight in the filled states and at the Fermi level can be too high.", "These states are calculated without spin–orbit coupling, which would split Pt 5d."], "structure": {"cell": {"a": 4.048, "c": 11.323}, "sites": [["Y", "2g", 0, 0.5, 0.2539], ["Pt", "1a", 0, 0, 0], ["Pt", "1b", 0.5, 0.5, 0], ["Pt", "2g", 0, 0.5, 0.6596], ["Ag", "1c", 0.5, 0.5, 0.5], ["Al", "1d", 0, 0, 0.5], ["Al", "2g", 0, 0.5, 0.8736]], "relaxed_in": "r²SCAN", "starting_structure": "a calculated one from the Alexandria database"}, "values": {"filled_shells": {"Y 4d": {"electrons_per_atom": 1.9, "centre_eV": -2.89, "lower_mark_eV": -6.3, "upper_mark_eV": -0.3}, "Pt 5d": {"electrons_per_atom": 9.0, "centre_eV": -3.86, "lower_mark_eV": -5.8, "upper_mark_eV": -2.3}, "Ag 4d": {"electrons_per_atom": 9.7, "centre_eV": -5.26, "lower_mark_eV": -6.1, "upper_mark_eV": -3.0}, "Al 3p": {"electrons_per_atom": 2.3, "centre_eV": -3.6, "lower_mark_eV": -6.6, "upper_mark_eV": -0.6}}, "states_at_the_fermi_level_per_eV_per_atom": 0.45, "mean_states_per_eV_per_atom_in_ranges_from_the_fermi_level": {"−1.5 to 0 eV": 0.35, "−0.3 to 0 eV": 0.41, "0 to 0.3 eV": 0.42, "0 to 1.5 eV": 0.51}, "shares_at_the_fermi_level_percent": {"Y 4d": 33, "Al 3p": 28, "Pt 5d": 16, "Ag 4d": 1, "the rest": 22}, "states_at_the_fermi_level_per_eV_per_atom_of_its_element": {"Y 4d": 0.75, "Pt 5d": 0.18, "Ag 4d": 0.066, "Al 3p": 0.43}}, "ground_state": {"method": "r²SCAN", "program": "our DFT code", "energy_above_hull_meV_per_atom": 93, "magnetic_order": "none"}, "notes_on_the_results": {"notes": ["Within 1.5 eV of the Fermi level the density of states, per eV and atom and averaged over about 0.1 eV, is highest (0.69) at +0.80 eV. Within 1.5 eV of the Fermi level it is lowest (0.22) at −1.40 eV."]}, "run_times": {"this_property": ["Our DFT code, r²SCAN single point with density of states (10 atoms, 324 k-points, 1,536-point k-mesh for the density of states): 27 s on 16 vCPUs (AMD EPYC)."]}}